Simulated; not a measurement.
{"formula": "K2AgH3", "space_group": "Cmce", "property": "electric field gradients and quadrupole couplings", "method": {"name": "r²SCAN", "program": "dft", "known_error": "In our tests on 74 crystals, 83 quadrupole couplings of various elements lay typically 10% from the measured ones, and within 25% four times in five, though small ones can be far off."}, "notes": ["The gradients are for atoms at rest. Vzz is the tensor's principal value of largest size. A coupling is the size of eQVzz/h, for the isotope's tabulated quadrupole moment Q (Stone, IAEA, INDC(NDS)-0833, 2021). A site's number counts its element's sites in the structure's order.", "Our tests had no ²H.", "The remaining notes are on the crystal's structure and ground state.", "The gap in r²SCAN is typically 20 to 30% too narrow, by our tests."], "caution": "Some of these results are doubtful; see the notes after them.", "structure": {"cell": {"a": 5.854, "b": 11.46, "c": 13.27}, "sites": [["K", "8f", 0, 0.056, 0.1513], ["K", "8f", 0, 0.1469, 0.5752], ["Ag", "8f", 0, 0.2469, 0.3348], ["H", "8e", 0.25, 0.2832, 0.25], ["H", "8f", 0, 0.0902, 0.3659], ["H", "8f", 0, 0.1552, 0.9445]], "relaxed_in": "r²SCAN", "starting_structure": "a guess, made by putting other elements into another crystal's structure, and relaxing or resizing it with learned potentials"}, "values": {"sites": {"K1": {"Vzz_1e21_V_per_m2": -1.75, "asymmetry": 0.57, "Vzz_axis": "at 16° to the line to its nearest atom, an H", "isotope": "39K", "quadrupole_coupling_size_MHz": 2.56, "highest_NQR_line_MHz": 1.35}, "K2": {"Vzz_1e21_V_per_m2": 2.1, "asymmetry": 0.54, "Vzz_axis": "at 24° to the line to its nearest atom, an H", "isotope": "39K", "quadrupole_coupling_size_MHz": 3.06, "highest_NQR_line_MHz": 1.6}, "Ag": {"Vzz_1e21_V_per_m2": 5.5, "asymmetry": 0.83}, "H1": {"Vzz_1e21_V_per_m2": 0.62, "asymmetry": 0.08, "isotope": "2H", "quadrupole_coupling_size_MHz": 0.043, "highest_NQR_line_MHz": 0.033}, "H2": {"Vzz_1e21_V_per_m2": 0.44, "asymmetry": 0.07, "isotope": "2H", "quadrupole_coupling_size_MHz": 0.03, "highest_NQR_line_MHz": 0.023}, "H3": {"Vzz_1e21_V_per_m2": 0.42, "asymmetry": 0.12, "isotope": "2H", "quadrupole_coupling_size_MHz": 0.029, "highest_NQR_line_MHz": 0.023}}}, "ground_state": {"method": "r²SCAN", "program": "dft", "energy_above_hull_meV_per_atom": 0, "magnetic_order": "none"}, "notes_on_the_results": {"notes": ["Where the asymmetry is near 1, Vzz's sign and axis say little.", "The remaining notes are on the crystal's structure and ground state.", "Learned potentials relaxed some other structures of this formula and put them higher, and DFT didn't calculate them, so one may still be lower."]}, "run_times": {"this_property": ["r²SCAN single point with electric field gradients (24 atoms, 120 k-points): 5 s on 16 vCPUs (AMD EPYC)."]}}